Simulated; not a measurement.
{"formula": "Na9GdSi4S12", "space_group": "C2", "property": "Mössbauer parameters", "of": {"nucleus": "155Gd"}, "method": {"name": "r²SCAN", "program": "dft", "known_error": "In our tests its isomer shifts missed 17 measured ones by 0.02 mm/s on average, of a range of 0.7."}, "notes": ["The parameters are for atoms at rest. Velocities are for the γ ray of 86.5 keV. The coupling is eQVzz, for the ground level's tabulated quadrupole moment Q of +1270 mb (Stone, IAEA, INDC(NDS)-0833, 2021).", "The isomer shift is against a source in SmPd₃, from the density at the nucleus by a straight line that is fitted to the measured shifts of 17 sites. Thirteen of those sites are in closely related silicides, and none is in an oxide. In our tests on three metals, Vzz was 0.4 to 1.6 times the measured one.", "Spin–orbit coupling is left out, which can move the gradients at and beside Gd. In our tests it moved some heavy elements' by next to nothing, and Bi's in Bi₂Se₃ by over half.", "The gradients are those of the magnetic state, whose order, uneven filling of the orbitals or slight distortion can give a site a gradient or an asymmetry that the structure's symmetry forbids.", "The remaining notes are on the crystal's structure and ground state.", "The gap in r²SCAN is typically 20 to 30% too narrow, by our tests.", "r²SCAN can choose the wrong magnetic order, or give one to a crystal that really has none."], "caution": "The crystal's structure or ground state is in some doubt; see the notes after the results.", "structure": {"cell": {"a": 14.687, "b": 11.531, "c": 6.682, "beta": 98.63}, "sites": [["Na", "2a", 0, 0, 0], ["Na", "2a", 0, 0.3177, 0], ["Na", "2b", 0, 0.8426, 0.5], ["Na", "4c", 0.2453, 0.1676, 0.2391], ["Na", "4c", 0.2473, 0.9856, 0.7535], ["Na", "4c", 0.2484, 0.8415, 0.2533], ["Gd", "2b", 0, 0.4977, 0.5], ["Si", "4c", 0.0788, 0.6662, 0.0233], ["Si", "4c", 0.0796, 0.1615, 0.533], ["S", "4c", 0.1176, 0.3236, 0.3952], ["S", "4c", 0.1176, 0.5113, 0.8742], ["S", "4c", 0.1194, 0.6545, 0.3465], ["S", "4c", 0.1262, 0.817, 0.8945], ["S", "4c", 0.1267, 0.0149, 0.3864], ["S", "4c", 0.1268, 0.1644, 0.8472]], "relaxed_in": "r²SCAN", "starting_structure": "a guess, made by putting other elements into another crystal's structure, and relaxing or resizing it with learned potentials"}, "values": {"sites": {"Gd": {"isomer_shift_mm_per_s": 0.5, "quadrupole_coupling_mm_per_s": -2.04, "Vzz_1e21_V_per_m2": -4.63, "asymmetry": 0.02, "Vzz_axis": "along a"}}}, "ground_state": {"method": "r²SCAN", "program": "dft", "energy_above_hull_meV_per_atom": 0, "magnetic_order": "ferromagnetic", "kind_of_order_is_decided_in_this_method": false}, "notes_on_the_results": {"notes": ["No hyperfine field is given, since in our tests at Eu and Gd its contact part was 3 to 8 times the whole measured field.", "The remaining notes are on the crystal's structure and ground state.", "The magnetic order is undecided, since the lowest states are too close to rank with confidence."]}, "run_times": {"this_property": ["r²SCAN single point with electric field gradients (26 atoms, 80 k-points, spin-polarised): 2.5 min on 16 vCPUs (AMD EPYC)."]}}